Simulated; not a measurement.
{"formula": "LiEuH3", "space_group": "Pm-3m", "property": "phonon spectrum", "method": {"name": "harmonic phonons by finite displacements in r²SCAN", "program": "The DFT code for the forces and phonopy 4.13 for the interpolation, with our own scripts for the force constants and sums", "known_error": "In our tests on crystals that r²SCAN makes magnetic metals, the highest optical frequency at Γ, without any longitudinal shift, was typically 4% from the measured one and at worst 19% (12 crystals), but it gave a stable ferromagnet (hcp Co) a large imaginary mode in two programs."}, "notes": ["The force constants are from frozen waves at 5 distinct wavevectors, on a superlattice that is at least 10 Å across.", "The electrons are smeared by 0.15 eV, which weakens any anomaly that comes from the Fermi surface.", "The sums over the modes are given whether or not the crystal survives to each temperature, and leave out anharmonicity, thermal expansion, the electrons' part and the spins' part.", "The k-points can move a metal's low modes far: in our tests a denser mesh raised one by half in one metal, and made a large imaginary one real in another.", "An instability that the Fermi surface causes between the calculated wavevectors could be missed, as could a weak one to a uniform strain.", "The Debye temperature is that of a Debye spectrum with the same mean frequency, and can lie far from the usual one, which rests on the sound waves.", "The dispersion's lines are in the reciprocal axes of the conventional cell, and run from Γ up to the wave that doubles the primitive cell. A point with * is interpolated, which is least sure for the lowest branches, and can make a real mode imaginary.", "The remaining notes are on the crystal's structure and ground state.", "r²SCAN can make the volume of a compound of divalent Eu 5% too small.", "r²SCAN can choose the wrong magnetic order in a metal."], "caution": "The crystal's structure or ground state is in some doubt; see the notes after the results.", "values": {"has_imaginary_modes": false, "highest_frequency_cm-1": 1291, "optical_frequencies_at_gamma_cm-1": [277, 277, 277, 601, 601, 601, 646, 646, 646, 1155, 1155, 1155], "frequencies_at_zone_boundary_cm-1": {"M": [60, 92, 92, 385, 414, 414, 478, 688, 688, 722, 722, 909, 1086, 1134, 1253], "X": [65, 65, 126, 350, 350, 407, 609, 609, 702, 702, 729, 867, 1149, 1149, 1197], "R": [91, 91, 91, 223, 223, 223, 453, 453, 453, 820, 820, 820, 1093, 1093, 1291]}, "dispersion_cm-1": {"(ζ, 0, 0)": {"ζ = 0": [0, 0, 0, 277, 277, 277, 601, 601, 601, 646, 646, 646, 1155, 1155, 1155], "ζ = 1/8*": [34, 34, 53, 289, 289, 307, 608, 608, 644, 652, 652, 660, 1154, 1154, 1162], "ζ = 1/4*": [55, 55, 92, 315, 315, 357, 614, 614, 672, 672, 691, 742, 1152, 1152, 1178], "ζ = 3/8*": [63, 63, 117, 340, 340, 394, 612, 612, 693, 693, 719, 832, 1150, 1150, 1192], "ζ = 1/2": [65, 65, 126, 350, 350, 407, 609, 609, 702, 702, 729, 867, 1149, 1149, 1197]}, "(ζ, ζ, 0)": {"ζ = 0": [0, 0, 0, 277, 277, 277, 601, 601, 601, 646, 646, 646, 1155, 1155, 1155], "ζ = 1/8*": [44, 48, 67, 300, 300, 325, 613, 616, 639, 658, 679, 690, 1148, 1153, 1173], "ζ = 1/4*": [61, 77, 96, 344, 349, 379, 587, 657, 657, 686, 748, 809, 1126, 1147, 1212], "ζ = 3/8*": [61, 90, 97, 375, 393, 408, 520, 680, 702, 712, 726, 885, 1099, 1138, 1243], "ζ = 1/2": [60, 92, 92, 385, 414, 414, 478, 688, 688, 722, 722, 909, 1086, 1134, 1253]}, "(ζ, ζ, ζ)": {"ζ = 0": [0, 0, 0, 277, 277, 277, 601, 601, 601, 646, 646, 646, 1155, 1155, 1155], "ζ = 1/8*": [54, 54, 74, 310, 310, 339, 613, 619, 619, 693, 693, 716, 1146, 1146, 1184], "ζ = 1/4": [78, 78, 93, 365, 365, 399, 509, 607, 607, 765, 765, 862, 1121, 1121, 1243], "ζ = 3/8*": [88, 88, 90, 342, 373, 373, 438, 475, 475, 809, 809, 860, 1099, 1099, 1282], "ζ = 1/2": [91, 91, 91, 223, 223, 223, 453, 453, 453, 820, 820, 820, 1093, 1093, 1291]}}, "density_of_states": {"bin_width_cm-1": 100, "percent_of_modes": [17, 3, 1, 15, 8, 6, 13, 11, 7, 0, 2, 12, 6]}, "mean_frequency_cm-1": 596, "mean_frequency_by_element_cm-1": {"Li": 416, "Eu": 84, "H": 827}, "debye_temperature_of_the_mean_frequency_K": 1144, "widest_gap_cm-1": 177, "branch_groups": [{"branches": 3, "range_cm-1": [0, 126], "kinetic_energy_percent": {"Eu": 99}}, {"branches": 9, "range_cm-1": [223, 909], "kinetic_energy_percent": {"H": 67, "Li": 33}}, {"branches": 3, "range_cm-1": [1086, 1291], "kinetic_energy_percent": {"H": 99}}], "zero_point_energy_meV_per_atom": 110.9, "vibrational_free_energy_meV_per_atom": {"50 K": 111, "100 K": 109, "200 K": 101, "298 K": 89, "600 K": 24, "1000 K": -111}, "vibrational_entropy_J_per_K_mol_atoms": {"50 K": 1.9, "100 K": 4.8, "200 K": 9.8, "298 K": 14.5, "600 K": 26.5, "1000 K": 37.7}, "isochoric_heat_capacity_J_per_K_mol_atoms": {"50 K": 3.2, "100 K": 5.3, "200 K": 9.7, "298 K": 13.7, "600 K": 20.3, "1000 K": 23.0}, "isochoric_specific_heat_at_298_K_J_per_g_K": 0.424, "mean_on_site_force_constant_N_per_m": {"Li": 78, "Eu": 76, "H": 45}, "rms_displacement_along_one_axis_at_298_K_Å": {"Li": 0.1, "Eu": 0.092, "H": 0.163}, "rms_displacement_along_one_axis_at_0_K_Å": {"Li": 0.079, "Eu": 0.038, "H": 0.151}}, "structure": {"cell": {"a": 3.72}, "sites": [["Li", "1a", 0, 0, 0], ["Eu", "1b", 0.5, 0.5, 0.5], ["H", "3d", 0.5, 0, 0]], "relaxed_in": "r²SCAN", "starting_structure": "a measured one, of the deuterated compound, from the Crystallography Open Database"}, "ground_state": {"method": "r²SCAN", "program": "dft", "energy_above_hull_meV_per_atom": 0, "magnetic_order": "ferromagnetic"}, "notes_on_the_results": {"notes": ["The zone's boundary is listed only where a wave doubles the cell. The softest mode there has 100% of its kinetic energy on Eu. Eu moves furthest.", "The forces are those of its calculated ferromagnetic order at 0 K.", "The remaining notes are on the crystal's structure and ground state.", "Its volume ends 5% smaller than in the measured structure from which it began, which is beyond the usual error.", "r²SCAN puts europium's filled 4f states too high, which often closes a gap, and then makes its magnetic order unreliable. In that functional the crystal's electrons nearly fill whole bands, so the real one may well be a semiconductor."]}, "run_times": {"this_property": ["r²SCAN single point (5 atoms, 2,000 k-points, spin-polarised): 13 s on 4 vCPUs (Intel Xeon).", "r²SCAN single point, 11 runs (spin-polarised): from 19 s (5 atoms, 2,000 k-points) to 73 s (20 atoms, 500 k-points) on 16 vCPUs, summing to 8.2 min.", "phonopy, phonon spectrum and thermal properties from given force constants (5 atoms): 2 s on 4 vCPUs (AMD EPYC).", "phonopy, phonon density of states from given force constants (5 atoms): 2 s on 4 vCPUs (AMD EPYC).", "phonopy, phonon dispersion from given force constants (5 atoms): 1 s on 4 vCPUs (AMD EPYC).", "Together these used 2.2 vCPU-hours."]}}